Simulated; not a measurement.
{"formula": "CaAgF6", "space_group": "P-1", "property": "magnetic ordering temperature, exchange couplings and magnons", "method": {"name": "r²SCAN fit to collinear orders' energies, with a classical Monte Carlo", "program": "The DFT code and UppASD 6.0.2", "known_error": "Our tests had too few crystals with such spins to give its error."}, "notes": ["These values belong to the calculated collinear order, which may well not be the real one, and another order would have others.", "The couplings are from the energies of collinear orders, with the relaxed crystal held. 32 runs were made, in cells of up to 32 atoms. The k-meshes have 48 to 100 points.", "The model leaves out anisotropy, which can hold a collinear order against a small gain.", "The Curie–Weiss temperature is much rougher than an ordering temperature, and can have the wrong sign where couplings compete.", "A coupling's neighbours are the number of such pairs that an atom of its first site has, on average.", "With the same couplings, quantum spins S would have mean-field and Curie–Weiss temperatures (S + 1)/S times as large as these classical ones.", "The remaining notes are on the crystal's structure and ground state.", "r²SCAN can choose the wrong magnetic order, or give one to a crystal that really has none."], "caution": "Some of these results are doubtful; see the notes after them.", "structure": {"cell": {"a": 4.275, "b": 5.559, "c": 5.258, "alpha": 97.32, "beta": 101.73, "gamma": 111.82}, "sites": [["Ag", "1a", 0, 0, 0], ["Ca", "1g", 0, 0.5, 0.5], ["F", "2i", 0.2595, 0.9462, 0.7589], ["F", "2i", 0.0771, 0.7378, 0.1805], ["F", "2i", 0.38, 0.3412, 0.2926]], "relaxed_in": "r²SCAN", "starting_structure": "a calculated one from the Alexandria database"}, "values": {"neel_temperature_K": null, "mean_field_temperature_K": null, "curie_weiss_temperature_K": -113, "model_keeps_the_order": false, "magnon_bandwidth_meV": null, "mean_spins_with_what_they_induce_μB": {"Ag": 1.0}, "chief_couplings": [{"pair": "Ag–Ag", "distance_Å": 4.27, "neighbours": 2, "spins": "opposed", "J_meV": -0.17}, {"pair": "Ag–Ag", "distance_Å": 6.52, "neighbours": 2, "spins": "opposed", "J_meV": -14.0}, {"pair": "Ag–Ag", "distance_Å": 8.55, "neighbours": 2, "spins": "parallel", "J_meV": -0.43}]}, "ground_state": {"method": "r²SCAN", "program": "dft", "energy_above_hull_meV_per_atom": 37, "magnetic_order": "antiferromagnetic"}, "notes_on_the_results": {"notes": ["They are fitted to E = −Σ J e·e over pairs of unit vectors, so a positive J favours parallel spins. There are 13 couplings, out to 8.5 Å, which take in those of longer bonds. Of the couplings, 10 are too small to tell from none, and taken as none. The fit misses the energies by 0.18 meV per spin, where those energies span 29 meV per spin. With only 7 of the couplings it misses by 0.40, so the others may be standing in for something else, and the results are rough. Divalent silver is like divalent copper, for which KCuF₃ came out over four times too warm, and it has hardly been tested here.", "All of one atom's couplings add up to: Ag +27.4 meV. In such a sum each counts as positive where it favours this order. In the model, parallel spins lie 28 meV per spin above this order, with the structure held.", "Cooled in UppASD, the model ends in a spiral or canted state, 0.70 meV per spin below this order. That gain is 4.9% of the cooled state's energy. In that state the Ag–Ag pairs at 4.27 Å that are opposed in this order have a mean cosine of −0.11, and the Ag–Ag pairs at 8.55 Å that are parallel in this order have a mean cosine of −0.97.", "In a classical Monte Carlo (UppASD) the cooled state orders at 20 K, against 111 K in mean field. Since that state isn't the collinear order that was calculated, neither of its temperatures is given as a value. In one direction its order has next to no stiffness, since its layers or chains are hardly coupled or since couplings cancel, and a lone layer or chain of such spins never quite orders. So the Monte Carlo's figure is only an estimate: the temperature at which the order spreads across the finite sample that was simulated, or across one of its layers. Whether and where the real crystal orders would depend on its anisotropy and on quantum fluctuations, which are left out.", "The remaining notes are on the crystal's structure and ground state.", "The crystal's relaxation moved far from the starting structure.", "Without a U, the gap in r²SCAN of a compound with moments on an open d shell can be several times too narrow."]}, "run_times": {"this_property": ["r²SCAN single point, 32 runs (spin-polarised): from 10 s (16 atoms, 96 k-points) to 28 s (32 atoms, 60 k-points) on 16 vCPUs (AMD EPYC), summing to 8.9 min.", "UppASD, classical Heisenberg Monte Carlo temperature scan with the model's ground state (2 spins and 6 couplings per cell, supercells of some thousands of spins): 1.8 min on 16 vCPUs (AMD EPYC).", "Together these used 2.9 vCPU-hours."]}}